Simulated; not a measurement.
{"formula": "C26H26Cu2N8O8", "space_group": "P-1", "property": "effective masses", "method": {"name": "r²SCAN+rVV10 without spin–orbit coupling or phonons, as the bare bands' conductivity masses, averaged over each edge's carriers at 300 K", "program": "The DFT code and BoltzTraP2 26.3.1"}, "notes": ["A carrier's mass is the harmonic mean over directions.", "The distance to the next band is the least at one k-point, among the states within 0.1 eV of the edge.", "A density-of-states mass is that of one band with both spins which would hold as many carriers.", "The moments are held in their order, which a real crystal may have lost at 300 K. Another order, even of nearly the same energy, can halve or double a heavy mass.", "Values are capped at 50 mₑ. A heavier mass is only rough, and the interpolation's noise can make it far too light.", "Coordinates of k are in the reciprocal axes of the conventional cell.", "The remaining notes are on the crystal's structure and ground state.", "r²SCAN binds monovalent Cu in oxides too weakly against divalent Cu and the metal, by about 0.1 eV for each Cu atom in our test against measurement. So it makes Cu₂O unstable against CuO and Cu, though the real one is stable.", "Without a U, the gap in r²SCAN+rVV10 of a compound with moments on an open d shell can be several times too narrow.", "r²SCAN+rVV10 can choose the wrong magnetic order, or give one to a crystal that really has none."], "caution": "Some of these results are doubtful; see the notes after them.", "structure": {"cell": {"a": 8.608, "b": 8.541, "c": 10.17, "alpha": 70.05, "beta": 84.61, "gamma": 79.06}, "sites": [["Cu", "1a", 0, 0, 0], ["Cu", "1f", 0.5, 0, 0.5], ["C", "2i", 0.0123, 0.2557, 0.2209], ["C", "2i", 0.0316, 0.3836, 0.6345], ["C", "2i", 0.0513, 0.2603, 0.7808], ["C", "2i", 0.1003, 0.4891, 0.3883], ["C", "2i", 0.1332, 0.3728, 0.521], ["C", "2i", 0.2009, 0.878, 0.6218], ["C", "2i", 0.2677, 0.6101, 0.745], ["C", "2i", 0.2785, 0.2407, 0.5412], ["C", "2i", 0.301, 0.8364, 0.1541], ["C", "2i", 0.3309, 0.8887, 0.9297], ["C", "2i", 0.3843, 0.2339, 0.0893], ["C", "2i", 0.3974, 0.6693, 0.6709], ["C", "2i", 0.4558, 0.7787, 0.1281], ["O", "2i", 0.0414, 0.1073, 0.7962], ["O", "2i", 0.0621, 0.3129, 0.8787], ["O", "2i", 0.3172, 0.1817, 0.4397], ["O", "2i", 0.3524, 0.1928, 0.6505], ["N", "2i", 0.145, 0.7439, 0.7127], ["N", "2i", 0.2241, 0.905, 0.0292], ["N", "2i", 0.3547, 0.8378, 0.5945], ["N", "2i", 0.4722, 0.8121, 0.9859], ["H", "2i", 0.0275, 0.3866, 0.1696], ["H", "2i", 0.0217, 0.1937, 0.1423], ["H", "2i", 0.1019, 0.1916, 0.2992], ["H", "2i", 0.1292, 1.0008, 0.5826], ["H", "2i", 0.1806, 0.4812, 0.3012], ["H", "2i", 0.2411, 0.8364, 0.2519], ["H", "2i", 0.247, 0.4876, 0.8133], ["H", "2i", 0.2827, 0.2208, 0.04], ["H", "2i", 0.3116, 0.9366, 0.8189], ["H", "2i", 0.3736, 0.3646, 0.0866], ["H", "2i", 0.3893, 0.1509, 0.1977], ["H", "2i", 0.4454, 0.2721, 0.8035], ["H", "2i", 0.5164, 0.6035, 0.667]], "relaxed_in": "r²SCAN+rVV10", "starting_structure": "a measured one from the Crystallography Open Database"}, "values": {"electron_mass_mₑ": "over 50", "electron_masses_by_direction_mₑ": {"at 13° from [01−1]": "over 50", "at 17° from [1−1−1]": "over 50", "at 16° from [111]": "over 50"}, "electron_mass_within_layers_mₑ": "over 50", "electron_density_of_states_mass_mₑ": 13, "effective_density_of_conduction_states_at_300_K_per_cm3": 1.1e+21, "conduction_bottom_at": "zone-boundary point k = (0.5, 0, 0.5)", "distance_to_the_next_conduction_band_of_its_spin_eV": 0.04, "distance_to_the_conduction_bottom_of_the_other_spin_eV": 1.06, "hole_mass_mₑ": 5.2, "hole_masses_by_direction_mₑ": {"along [01−1]": 1.8, "at 6° from a": "over 50", "at 12° from [011]": "over 50"}, "hole_mass_within_layers_mₑ": 3.5, "hole_density_of_states_mass_mₑ": 5.9, "effective_density_of_valence_states_at_300_K_per_cm3": 3.6e+20, "valence_top_at": "zone-boundary point k = (0.5, 0, 0)", "distance_to_the_next_valence_band_of_its_spin_eV": 0.09, "distance_to_the_valence_top_of_the_other_spin_eV": 0.42}, "ground_state": {"method": "r²SCAN+rVV10", "program": "dft", "energy_above_hull_meV_per_atom": 218, "magnetic_order": "ferromagnetic", "kind_of_order_is_decided_in_this_method": false}, "notes_on_the_results": {"notes": ["Electrons, whose edge lies at the zone-boundary point k = (0.5, 0, 0.5): 68 mₑ at 13° from [01−1], 270 at 17° from [1−1−1] and 1400 at 16° from [111], with a harmonic mean of 160. Within the layers the mass runs from 68 mₑ at 13° from [01−1] to 270 at 22° from [1−1−1], with a harmonic mean of 110. Their density-of-states mass, that of one band with both spins which would hold as many carriers as all their valleys do, is 12.5 mₑ. At the edge's own wavevector, the next band of its spin lies 0.06 eV higher. Among the states within 0.1 eV of the edge, that vertical distance falls to about 0.04 eV. The other spin's edge lies about 1.06 eV higher.", "Holes, whose edge lies at the zone-boundary point k = (0.5, 0, 0): 1.76 mₑ along [01−1], 260 at 6° from a and 850 at 12° from [011], with a harmonic mean of 5.22. Within the layers the mass runs from 1.76 mₑ along [01−1] to 370 at 19° from [1−10], with a harmonic mean of 3.49, or 3.39 with the heavier counted as 50. Their density-of-states mass, that of one band with both spins which would hold as many carriers as all their valleys do, is 5.93 mₑ. At the edge's own wavevector, the next band of its spin lies 0.21 eV lower. Among the states within 0.1 eV of the edge, that vertical distance falls to about 0.09 eV. The other spin's edge lies about 0.42 eV lower.", "The gap of these bands, 1.74 eV, is well under HSE06's, 3.91, but HSE06 can overstate the gaps of such compounds, so either may be the nearer.", "The remaining notes are on the crystal's structure and ground state.", "Its volume ends 6% smaller than in the measured structure from which it began. The calculation leaves out thermal and zero-point expansion.", "The magnetic order is undecided, since the lowest states are too close to rank with confidence.", "The gap depends on the order: in r²SCAN+rVV10 and on the same k-points, another state, with opposed spins and no net moment, has a gap that is 0.06 eV wider."], "on_the_method": {"known_error": "We have no test on magnets or on bands as narrow as its electrons' and holes', whose masses depend strongly on the functional, and whose real carriers often hop as small polarons."}}, "run_times": {"this_property": ["r²SCAN+rVV10 single point with band energies, 5 runs (70 atoms, 72 k-points, spin-polarised): from 76 s (bands at 46 k-points) to 2.7 min (bands at 303 k-points) on 16 vCPUs (AMD EPYC), summing to 11 min.", "BoltzTraP2, band interpolation and Boltzmann transport (70 atoms, 5 bands, 441 irreducible k-points): 4 s on 4 vCPUs (AMD EPYC).", "Together these used 2.8 vCPU-hours."]}}